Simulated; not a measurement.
{"formula": "ZnS", "space_group": "P6_3mc", "property": "the electronic and static permittivities, Born charges and optical vibrations at Γ", "method": {"name": "the dielectric response, starting from the crystal as relaxed in r²SCAN0", "program": "our DFT code", "run_in": "r²SCAN0", "as_run": ["Our DFT code calculated the response to a field and the vibrations at Γ by perturbation theory in r²SCAN0, for the relaxed crystal."], "by_quantity": ["birefringence: r²SCAN0, of the electrons alone, at long wavelengths; in size", "refractive index: r²SCAN0, of the electrons alone, at long wavelengths"], "in_general": "Perturbation theory gives the electronic permittivity and, except in most magnets, the Born charges. Where it can't take the ground state's functional, another stands in. Harmonic vibrations give the ions' part. Against measurements, r²SCAN's electronic permittivity was typically 5% off (HSE06's 2%), at worst 31% high or 66% low, and the top frequency 3%. Across 120 crystals, r²SCAN's static permittivity was typically 4% off below 20, and 21% above. Our DFT code gives the electrons' response and force constants. A repeat uses VASP. Our own scripts take slopes where runs give only forces or Berry phases, impose symmetry and sum rules, find the modes, and apply Gonze and Lee's formulas."}, "notes": ["Our DFT code calculated the response to a field and the vibrations at Γ by perturbation theory in r²SCAN0, for the relaxed crystal."], "values": {"electronic_permittivity": 4.88, "static_permittivity": 7.9, "refractive_index": 2.208, "birefringence": 0.021, "lowest_optical_vibration_at_Γ_in_cm⁻¹": 73, "highest_vibration_at_Γ_without_the_longitudinal_shift_in_cm⁻¹": 346, "highest_vibration_at_Γ_with_the_longitudinal_shift_in_cm⁻¹": 355}, "structure": {"cell": {"a": 3.81, "c": 6.242}, "sites": [["Zn", "2b", "1/3", "2/3", 0], ["S", "2b", "1/3", "2/3", 0.3746]], "relaxed_in": "r²SCAN0", "starting_structure": "a measured one from the Crystallography Open Database"}, "notes_on_the_results": {"notes": ["Electronic permittivity ε∞, with the ions held: 4.84 in the plane of a and b and 4.94 along c, with a mean of 4.88. Well below the gap and above the vibrations, the mean gives a refractive index of 2.208, and the birefringence is 0.021, with the higher index for a field along c.", "Born charges in e, as means over directions: Zn +2.00, S −2.00. For a shift and a field along c they are +2.06 and −2.06.", "Static permittivity, with the ions free and the cell held: 7.72 in the plane of a and b and 8.18 along c, with a mean of 7.88. Of the 3.00 that the ions add to the mean, 1.92 comes from the vibration at 281 cm⁻¹ (kinetic energy 67% S and 33% Zn) and 1.08 from that at 276 cm⁻¹ (67% S and 33% Zn). The polar vibrations' mean frequency, weighted by what each adds and taken over inverse squares, is 279 cm⁻¹.", "Optical vibrations at Γ, without the longitudinal shift, in cm⁻¹: 73 (×2), 200, 276*, 281* (×2), 287 (×2), 346. Those marked * are infrared-active. The lowest one's kinetic energy is 75% Zn and 25% S, and the highest one's 97% S. With the field that a long polar wave brings, the highest frequency in any direction is 355 cm⁻¹, and that vibration's kinetic energy is 67% S and 33% Zn."]}, "run_times": {"this_calculation": ["Our DFT code, r²SCAN0 DFPT Γ-point phonons with their ground state (4 atoms, 245 k-points): 6.1 min on 16 vCPUs (Intel Xeon).", "Our DFT code, r²SCAN0 single point (4 atoms, 75 k-points): 6 s on 16 vCPUs (Intel Xeon).", "Our DFT code, r²SCAN0 DFPT permittivity and Born charges with their ground state, 2 runs (4 atoms): 2.0 min (75 k-points) and 4.9 min (320 k-points) on 16 vCPUs (Intel Xeon).", "Together these used 3.5 vCPU-hours."]}}